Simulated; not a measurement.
{"formula": "La3RhO7", "space_group": "Cmcm", "property": "band gap", "method": {"name": "HSE06, without phonons or spin–orbit coupling", "program": "dft", "known_error": "In our one test on a magnet of a 4d or 5d metal HSE06's gap was about 2 eV wider than the measured one, and in 44 magnetic insulators of 3d metals it missed by 0.7 eV on average."}, "notes": ["The least direct gap is taken within one spin.", "HSE06's band edges were sought on its k-mesh, at points where the ground state's bands lie at or near their edges, and where its own levels pointed to a narrower gap. So a place that symmetry doesn't fix is usually taken from those bands, and is only rough.", "Coordinates of k are in the reciprocal axes of the conventional cell.", "The remaining notes are on the crystal's structure and ground state.", "r²SCAN can choose the wrong magnetic order, or give one to a crystal that really has none."], "caution": "Some of these results are doubtful; see the notes after them.", "values": {"band_gap_eV": 0.99, "gap_type": "indirect", "valence_top_at": "near k = (0.01, 0.71, 0)", "conduction_bottom_at": "Γ", "least_direct_gap_eV": 1.24, "least_direct_gap_at": "zone-boundary point k = (0.5, 0.5, 0)"}, "structure": {"cell": {"a": 11.258, "b": 7.385, "c": 7.602}, "sites": [["La", "4a", 0, 0, 0], ["La", "8g", 0.2175, 0.3219, 0.25], ["Rh", "4b", 0, 0.5, 0], ["O", "4c", 0, 0.4095, 0.25], ["O", "8g", 0.13, 0.0328, 0.25], ["O", "16h", 0.1247, 0.3202, 0.544]], "relaxed_in": "r²SCAN", "starting_structure": "a guess, made by putting other elements into another crystal's structure, and relaxing or resizing it with learned potentials"}, "ground_state": {"method": "r²SCAN", "program": "dft", "energy_above_hull_meV_per_atom": 23, "band_gap_eV": 0.05, "magnetic_order": "ferromagnetic", "kind_of_order_is_decided_in_this_method": false}, "notes_on_the_results": {"notes": ["Both edges belong to the minority spin.", "HSE06 can hold up moments and open a false gap in a compound of a 4d or 5d metal that is really a metal, as many ruthenates and molybdates are.", "The remaining notes are on the crystal's structure and ground state.", "The magnetic order is undecided, since the lowest states are too close to rank with confidence.", "The ground state leaves out spin–orbit coupling, which is strong on Rh, and can change or remove the moments, and with them the order and any gap."]}, "run_times": {"this_property": ["HSE06 single point with band energies (22 atoms, 3×3×3 k-mesh, bands at 10 k-points, spin-polarised): 1.7 min on 16 vCPUs (AMD EPYC).", "PBEsol+U single point, 6 runs (22 atoms, 8 k-points, spin-polarised): 13 to 18 s each on 4 vCPUs (AMD EPYC), summing to 92 s.", "PBEsol+U search for the lowest filling of the orbitals (22 atoms, 8 k-points, spin-polarised, light settings): 2.3 min on 4 vCPUs (AMD EPYC).", "HSE06 single point with band energies (22 atoms, 3×3×3 k-mesh, bands at 10 k-points, spin-polarised): 8.8 min on 16 vCPUs (AMD EPYC).", "Together these used 3.0 vCPU-hours."]}}